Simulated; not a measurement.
{"material": "amorphous Ge₂₅As₁₄Se₅₅Te₆", "nominal_atomic_percent": {"As": 14.0, "Ge": 25.0, "Se": 55.0, "Te": 6.0}, "how_its_cells_were_made": "A learned potential (a NEP) cooled 6 melts of about 100 atoms (starting temperature 1200 K) at 0.7 K/ps, under 0.3 GPa, and another, PET-MAD, annealed them. VASP, in r²SCAN+rVV10 without spin, then relaxed each glass's atoms and volume at 0 K. The melts were cooled under a load, which was chosen to bring six trial glasses near their measured densities. So fast a quench leaves more disorder than a real glass has, and the composition may really crystallise or unmix.", "cell": "Number 4 of 6. One cell's values scatter about the glass's.", "atoms_in_the_cell": {"As": 14, "Ge": 25, "Se": 55, "Te": 6}, "structure": {"method": "A learned potential's quench, last relaxed in r²SCAN+rVV10 by our DFT code.", "cubic_cell_side_angstrom": 14.423, "positions_angstrom": {"As": [[14.13, 2.42, 10.39], [0.68, 14.16, 12.0], [6.48, 9.33, 2.88], [3.02, 6.66, 11.04], [1.41, 11.71, 2.0], [8.85, 2.27, 1.39], [1.59, 12.93, 6.05], [8.54, 7.13, 13.17], [3.29, 13.88, 4.49], [11.05, 10.44, 12.5], [14.31, 8.63, 2.46], [1.48, 11.52, 13.89], [12.28, 13.97, 5.6], [13.35, 10.21, 8.91]], "Ge": [[10.98, 3.05, 10.65], [12.16, 0.63, 3.34], [6.56, 11.05, 8.19], [4.9, 3.62, 8.01], [5.55, 1.81, 13.68], [7.71, 0.13, 1.83], [4.9, 4.6, 1.72], [10.29, 11.68, 7.64], [10.33, 6.4, 11.65], [1.91, 2.15, 6.65], [4.79, 6.34, 5.07], [8.71, 0.81, 5.39], [10.74, 13.63, 0.41], [2.64, 3.77, 13.15], [13.12, 3.23, 5.46], [13.41, 8.2, 5.52], [4.48, 8.22, 13.99], [6.97, 11.04, 0.96], [8.9, 8.5, 8.9], [12.03, 7.77, 14.35], [6.68, 9.29, 6.37], [2.68, 9.87, 10.6], [3.59, 10.62, 1.68], [7.17, 0.37, 7.88], [7.13, 2.67, 10.62]], "Se": [[8.53, 12.09, 9.14], [9.14, 2.69, 9.24], [12.78, 4.21, 9.58], [10.49, 9.42, 7.08], [3.35, 8.3, 1.81], [0.84, 7.37, 4.27], [2.29, 8.21, 12.75], [7.33, 7.25, 7.4], [3.14, 2.14, 8.66], [13.82, 12.45, 13.09], [12.37, 7.58, 12.01], [13.66, 6.67, 1.18], [10.26, 1.41, 14.13], [12.2, 0.97, 10.79], [3.86, 5.57, 7.13], [13.89, 2.23, 3.47], [12.91, 13.79, 1.42], [4.94, 2.24, 1.53], [10.08, 12.91, 5.45], [6.25, 0.54, 10.17], [1.37, 4.91, 11.5], [9.35, 12.81, 2.11], [5.34, 10.57, 10.08], [11.64, 5.06, 5.0], [10.66, 4.23, 12.67], [0.16, 9.72, 6.9], [3.44, 5.11, 3.51], [10.15, 2.1, 3.45], [12.27, 9.21, 3.71], [3.75, 1.94, 12.09], [2.03, 13.98, 2.39], [0.58, 4.15, 6.57], [4.7, 10.78, 13.96], [1.19, 2.96, 0.4], [11.94, 10.14, 0.31], [1.89, 7.87, 9.33], [0.81, 11.47, 9.75], [9.94, 6.26, 9.38], [6.78, 0.22, 3.98], [6.55, 2.55, 6.78], [5.82, 4.53, 10.0], [11.7, 1.65, 6.67], [4.22, 5.34, 13.97], [3.19, 1.83, 4.69], [5.34, 11.48, 3.07], [7.35, 3.21, 12.95], [2.6, 13.58, 13.27], [5.56, 12.93, 6.93], [10.4, 12.78, 12.68], [12.32, 12.39, 8.65], [6.93, 5.73, 1.95], [9.97, 6.82, 0.64], [8.12, 9.94, 4.51], [12.2, 6.53, 6.72], [0.45, 0.34, 7.03]], "Te": [[8.5, 9.68, 12.68], [7.31, 5.95, 4.56], [3.21, 12.22, 8.02], [6.36, 13.79, 14.14], [4.21, 8.87, 5.6], [13.89, 2.01, 13.16]]}}, "density": {"method": "The volume that VASP's r²SCAN+rVV10 gave after the learned potential's quench.", "known_error": "It was about 4% under the measured density in 32 chalcogenide glasses and films.", "g_per_cm3": 4.41}, "thermal_conductivity": {"method": "Calculated by the harmonic theory of Allen and Feldman, in r²SCAN+rVV10 without spin, by our plane-wave PAW DFT code. That relaxed the cell's atoms again at its volume, to 0.003 eV/Å, and found its force constants by perturbation theory, at 300 eV and Γ. They were interpolated to 4×4×4 wavevectors, with the long-ranged forces of the Born charges. A mode's diffusivity sums its couplings to the others by the heat flux, and we gave that sum's delta function a Gaussian's standard deviation of 0.39 meV, which is four spacings of the lower half of the modes. The modes have Bose–Einstein statistics, and the structure is frozen at every temperature. Anharmonicity, the long free paths of sound waves, any electrons' heat and a film's interfaces are left out.", "known_error": "It usually reads low, and it failed its check on changes. For about 35 chalcogenide glasses and films at room temperature, it gave a median of about 0.75 of the measured value, and 0.6 to 1.15 for eight in ten. Most bulk selenides read about 0.7, as did Ge₂Sb₂Te₅, the best-measured film, while one laboratory's films and two Te-rich glasses mostly read high. It followed the changes among bulk Ge–Ga–Se glasses, but among like tellurides it did worse than assuming none. Other temperatures are unchecked, and many such glasses soften or crystallise below 600 K.", "at_300_k_w_per_m_k": 0.151, "along_x_y_and_z_at_300_k_w_per_m_k": [0.148, 0.158, 0.148], "by_temperature_w_per_m_k": {"100 K": 0.136, "150 K": 0.145, "200 K": 0.148, "250 K": 0.15, "300 K": 0.151, "400 K": 0.152, "500 K": 0.153, "600 K": 0.153}}, "dielectric_response": {"method": "Perturbation theory in r²SCAN+rVV10 by our DFT code, on one shifted k-point, with the ions' part from the harmonic modes at Γ. One soft mode can dominate that part in a cell.", "known_error": "These weren't checked against measurements, and defect levels in a quenched cell's gap can inflate them. In 99 chalcogenide cells the electronic constant was a median 6% above that of a method in VASP, and the static one 9%. In this cell, the program warned that the k-points may be too few for this response.", "electronic_dielectric_constant": 8.75, "static_dielectric_constant": 14.4, "mean_born_charges_e": {"As": 1.3, "Ge": 2.4, "Se": -1.46, "Te": 0.29}}, "run_times": ["r²SCAN+rVV10 relaxation, perturbation theory with a field and Allen–Feldman sums in our DFT code (100 atoms): 1,060 s on 16 vCPUs (AMD EPYC)."]}